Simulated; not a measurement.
{"material": "amorphous SiO₂/largely crystalline HfO₂ with an oxide layer of 75% La and 25% Zr", "family": "dipole layers between amorphous silica and largely crystalline hafnia", "design": {"dopant": "La", "codopant": "Zr", "share": 25}, "added_cations_1e14_per_cm2": {"La": 5.44, "Zr": 1.81}, "method": "Learned potentials made this structure. NEP89 quenched the two films, and PET-MAD relaxed them, and then, with every mass set to 25 u, melted the middle of the stack at 5000 K, held it at 3200 K for 4.5 ps, cooled it to 1400 K in 9 ps and then to 100 K, and relaxed it. r²SCAN at 500 eV (PAW, Γ point, dipole correction) then relaxed it for up to 12 steps, towards 0.12 eV/Å. Atoms tagged 0 stayed where the potentials put them, and those tagged 2 moved as one body. The undoped stacks' and crystalline oxides' values were calculated beforehand in the DFT code, with the same PAW files. A threshold shift is the vacuum step of a blank, which is the same stack with a layer of HfO₂, less this stack's.", "check_against_measurements": "This method missed its check: for six elements, differences between mean shifts were 0.32 V off, where 0.25 was allowed and predicting no change gives 0.44. That supports a large change's direction, and not its size. The other quantities are unchecked. No measured shift was compared for Zr.", "limits": "There is no silicon channel, gate metal or fixed charge, and the layer was put at the interface by hand. The potentials have no explicit long-range electrostatics. PET-MAD's energies favour large dipoles more than r²SCAN's do, so it probably exaggerates differences between layers. The slab's free faces can set its gap. The melt's height is fixed by an assumed volume for each oxide, which the added thickness mostly repeats.", "note": "This is one small glass. Its step scatters from glass to glass by 0.6 to 1.2 V, depending on the layer, so only the mean of many is a prediction. A state's shares are as the DFT code divides it among the atoms, and another division would give other shares.", "zero_of_the_shifts": "The blank only adds HfO₂ to HfO₂, which should shift nothing, yet its vacuum step lies 0.26 ± 0.05 V from that of the stack with no layer, for an unknown cause. So the zero of these shifts is unsure by about that much, and those from the blank were mostly more negative than the measured ones.", "threshold_shift_of_all_cells_V": {"mean": -0.582, "standard_error": 0.071, "cells": 128, "mean_from_the_stack_with_no_layer": -0.317}, "r2SCAN": {"vacuum_step_hafnia_less_silica_eV": -1.16, "slab_gap_eV": 4.284, "highest_filled_state_shares": {"O": 0.95, "Si": 0.0, "Hf": 0.04, "Zr": 0.0, "La": 0.0}, "lowest_empty_state_shares": {"O": 0.43, "Si": 0.02, "Hf": 0.15, "Zr": 0.07, "La": 0.33}, "threshold_shift_V": -0.206, "largest_force_left_eV_per_angstrom": 0.099, "dopants": {"La": {"effective_coordination_number": 5.26, "oxygen_bond_angstrom": 2.416, "share_of_its_oxygens_on_Si": 0.48, "share_of_its_oxygens_on_Hf": 0.7}, "Zr": {"effective_coordination_number": 6.16, "oxygen_bond_angstrom": 2.122, "share_of_its_oxygens_on_Si": 0.08, "share_of_its_oxygens_on_Hf": 0.92}}, "Si_O_Si_bridges": 42, "oxygens_on_one_Si": 12, "O_O_bonds": 0}, "structure_from_the_learned_potentials": {"cell_angstrom": [10.5, 10.5, 30.0], "elements": "O O O O O Si Si O Si Si Si Si O O O O O O Si O O O Si O Si Si O Si Si O O O O O O Si O O O O Si O O O O Si Si Si O O O Si Si Si O O O O O O O Si O O O Si O O Si Si O O Hf O O O Hf Hf O O O O Hf O O Hf O O Hf O Hf O O O Hf O O O O O Hf Hf O O O O O O O Hf O O O O O O O Hf Hf Hf Hf O O O O O Hf O O Hf Hf O O Hf Hf O O Hf Hf O Hf Hf O O Zr La La O O O O O O O La O O La O O O La La Zr O", "tags": "000111011101001011000011101100111010001100010100101011000010011110001111122112112121112111222211122221122222211211121122211122222212112112111221111111111111111111111", "positions_angstrom": [[0.65, 7.372, 8.89], [7.923, 1.244, 9.119], [8.606, 9.774, 6.106], [9.886, 4.614, 14.952], [3.055, 9.842, 10.726], [8.057, 6.592, 10.269], [7.054, 9.508, 6.549], [7.145, 6.692, 11.578], [7.985, 2.827, 9.466], [4.314, 6.12, 12.186], [3.577, 5.791, 7.481], [2.039, 8.706, 14.515], [9.646, 9.429, 8.414], [1.666, 3.479, 5.554], [8.944, 7.951, 10.377], [0.365, 2.667, 7.652], [10.376, 4.019, 12.528], [4.382, 7.584, 11.372], [6.63, 6.561, 7.284], [2.725, 1.775, 7.176], [2.504, 6.864, 6.882], [7.392, 6.573, 8.729], [3.743, 8.982, 11.895], [1.576, 3.28, 14.664], [5.225, 3.393, 11.114], [6.426, 0.661, 8.856], [5.649, 0.457, 10.243], [10.133, 4.17, 10.944], [10.016, 9.482, 6.846], [9.395, 3.806, 5.782], [1.104, 4.169, 10.259], [9.187, 5.399, 10.453], [7.371, 0.408, 12.368], [0.58, 0.2, 6.663], [6.559, 3.265, 10.174], [1.262, 1.297, 7.665], [8.175, 3.65, 8.094], [7.003, 2.709, 5.855], [9.251, 2.883, 10.474], [1.156, 1.012, 11.807], [0.353, 3.848, 6.506], [1.536, 0.612, 9.094], [5.041, 6.431, 7.573], [4.947, 9.918, 12.559], [3.737, 4.37, 6.735], [4.199, 8.279, 16.509], [5.783, 1.675, 6.164], [3.136, 2.977, 6.17], [8.871, 8.801, 14.066], [4.432, 2.27, 5.437], [3.779, 3.416, 10.338], [7.929, 3.869, 6.508], [2.652, 4.634, 10.288], [1.605, 0.077, 10.615], [6.676, 9.743, 8.122], [6.801, 7.912, 6.379], [5.627, 1.62, 7.799], [6.175, 0.134, 5.723], [4.498, 9.096, 17.875], [0.434, 5.36, 7.122], [0.163, 8.031, 6.429], [10.211, 8.495, 9.584], [0.468, 9.361, 10.719], [2.875, 5.531, 11.638], [2.576, 8.71, 12.998], [0.928, 6.899, 7.335], [2.892, 5.455, 8.913], [7.207, 5.324, 6.397], [5.89, 0.594, 11.847], [0.06, 3.434, 14.034], [3.336, 6.966, 16.993], [4.709, 6.559, 13.668], [8.467, 0.266, 20.443], [1.536, 0.184, 22.55], [10.28, 8.289, 24.56], [6.9, 4.827, 17.003], [5.083, 5.552, 17.044], [3.283, 1.6, 23.033], [10.29, 1.368, 20.853], [6.721, 4.071, 20.228], [6.785, 0.23, 24.505], [10.31, 3.155, 17.055], [10.281, 6.849, 23.036], [1.338, 1.304, 18.792], [8.648, 4.104, 18.65], [8.436, 5.356, 20.407], [5.032, 7.963, 22.746], [10.265, 4.136, 20.61], [1.473, 10.461, 20.301], [5.136, 1.593, 19.001], [5.033, 9.437, 24.135], [8.544, 5.435, 22.551], [3.283, 0.231, 24.506], [8.53, 7.961, 22.749], [3.241, 2.602, 19.033], [1.668, 6.509, 18.981], [0.859, 9.794, 14.818], [6.779, 8.289, 24.563], [5.032, 2.715, 22.743], [6.784, 5.48, 24.505], [5.033, 4.186, 24.134], [1.596, 5.154, 20.466], [8.428, 1.566, 18.882], [10.286, 5.48, 24.51], [3.283, 5.482, 24.508], [3.284, 8.291, 24.561], [8.544, 0.183, 22.551], [1.535, 5.434, 22.551], [10.285, 0.229, 24.508], [9.851, 7.965, 15.587], [8.523, 6.734, 18.896], [8.533, 2.712, 22.748], [6.798, 9.605, 19.841], [6.781, 6.508, 20.979], [10.407, 6.354, 17.087], [1.532, 7.962, 22.75], [1.604, 9.013, 18.807], [3.281, 7.826, 19.192], [3.281, 6.851, 23.035], [6.78, 6.85, 23.036], [1.533, 9.436, 24.136], [3.067, 2.142, 16.935], [4.054, 4.527, 15.746], [9.989, 9.404, 20.142], [5.038, 0.188, 22.55], [10.285, 3.039, 24.558], [8.533, 9.435, 24.135], [6.781, 3.041, 24.559], [1.536, 2.712, 22.746], [1.535, 4.185, 24.135], [6.752, 2.89, 18.43], [3.285, 3.04, 24.56], [6.775, 1.326, 21.027], [5.103, 5.267, 20.438], [6.782, 1.602, 23.035], [10.306, 6.654, 20.824], [1.598, 3.882, 18.789], [8.536, 4.186, 24.135], [5.115, 0.196, 20.428], [6.334, 2.266, 16.593], [10.241, 2.782, 19.125], [10.284, 1.599, 23.034], [5.034, 5.436, 22.549], [3.169, 1.353, 20.744], [10.429, 7.704, 18.963], [6.882, 7.507, 13.671], [0.954, 1.333, 16.224], [8.263, 6.719, 15.601], [3.49, 9.383, 20.454], [5.636, 7.591, 16.107], [5.271, 2.122, 12.201], [9.934, 1.95, 14.26], [3.372, 4.058, 20.586], [4.75, 4.089, 18.443], [1.749, 5.057, 16.285], [9.416, 8.845, 17.32], [5.117, 6.65, 18.874], [4.614, 2.391, 15.346], [5.296, 4.812, 11.881], [3.374, 9.132, 15.412], [3.334, 6.624, 20.892], [7.06, 8.239, 18.054], [9.666, 0.163, 12.77], [8.94, 4.998, 16.714], [1.301, 7.327, 14.974]]}, "structure_after_r2SCAN": {"cell_angstrom": [10.5, 10.5, 30.0], "elements": "O O O O O Si Si O Si Si Si Si O O O O O O Si O O O Si O Si Si O Si Si O O O O O O Si O O O O Si O O O O Si Si Si O O O Si Si Si O O O O O O O Si O O O Si O O Si Si O O Hf O O O Hf Hf O O O O Hf O O Hf O O Hf O Hf O O O Hf O O O O O Hf Hf O O O O O O O Hf O O O O O O O Hf Hf Hf Hf O O O O O Hf O O Hf Hf O O Hf Hf O O Hf Hf O Hf Hf O O Zr La La O O O O O O O La O O La O O O La La Zr O", "tags": "000111011101001011000011101100111010001100010100101011000010011110001111122112112121112111222211122221122222211211121122211122222212112112111221111111111111111111111", "positions_angstrom": [[0.65, 7.372, 8.89], [7.923, 1.244, 9.119], [8.606, 9.774, 6.106], [9.816, 4.917, 14.748], [3.116, 9.815, 10.561], [8.08, 6.586, 10.23], [7.054, 9.508, 6.549], [7.139, 6.619, 11.509], [7.987, 2.827, 9.462], [4.352, 6.125, 12.106], [3.577, 5.791, 7.481], [2.0, 8.923, 14.28], [9.646, 9.429, 8.414], [1.666, 3.479, 5.554], [8.955, 7.95, 10.383], [0.365, 2.667, 7.652], [10.369, 4.204, 12.404], [4.379, 7.53, 11.183], [6.63, 6.561, 7.284], [2.725, 1.775, 7.176], [2.504, 6.864, 6.882], [7.392, 6.573, 8.729], [3.759, 8.926, 11.728], [1.523, 3.53, 14.502], [5.22, 3.373, 11.096], [6.426, 0.661, 8.856], [5.62, 0.47, 10.215], [10.156, 4.207, 10.825], [10.016, 9.482, 6.846], [9.395, 3.806, 5.782], [1.135, 4.119, 10.18], [9.227, 5.408, 10.277], [7.317, 0.409, 12.334], [0.58, 0.2, 6.663], [6.572, 3.254, 10.189], [1.262, 1.297, 7.665], [8.175, 3.65, 8.094], [7.003, 2.709, 5.855], [9.264, 2.885, 10.459], [1.299, 1.036, 11.772], [0.353, 3.848, 6.506], [1.536, 0.612, 9.094], [5.041, 6.431, 7.573], [4.96, 9.826, 12.45], [3.737, 4.37, 6.735], [4.171, 8.661, 16.227], [5.783, 1.675, 6.164], [3.136, 2.977, 6.17], [8.909, 9.014, 13.774], [4.432, 2.27, 5.437], [3.802, 3.406, 10.288], [7.929, 3.869, 6.508], [2.669, 4.612, 10.267], [1.668, 0.059, 10.587], [6.676, 9.743, 8.122], [6.801, 7.912, 6.379], [5.627, 1.62, 7.799], [6.175, 0.134, 5.723], [4.457, 9.519, 17.566], [0.434, 5.36, 7.122], [0.163, 8.031, 6.429], [10.22, 8.502, 9.59], [0.495, 9.379, 10.706], [2.896, 5.502, 11.62], [2.546, 8.719, 12.783], [0.928, 6.899, 7.335], [2.892, 5.455, 8.913], [7.207, 5.324, 6.397], [5.844, 0.581, 11.815], [-0.002, 3.684, 13.92], [3.316, 7.357, 16.727], [4.76, 6.697, 13.532], [8.412, 0.666, 20.142], [1.483, 0.616, 22.242], [10.228, 8.722, 24.252], [6.829, 5.106, 16.711], [5.049, 5.931, 16.752], [3.231, 2.033, 22.725], [10.223, 1.787, 20.562], [6.66, 4.494, 19.907], [6.732, 0.663, 24.197], [10.277, 3.488, 16.814], [10.229, 7.282, 22.728], [1.284, 1.697, 18.534], [8.606, 4.492, 18.388], [8.368, 5.773, 20.107], [4.979, 8.396, 22.438], [10.215, 4.565, 20.336], [1.431, 10.857, 20.018], [5.079, 2.03, 18.738], [4.98, 9.869, 23.827], [8.491, 5.868, 22.243], [3.23, 0.664, 24.198], [8.477, 8.394, 22.441], [3.199, 3.012, 18.768], [1.635, 6.922, 18.685], [0.824, 10.023, 14.56], [6.726, 8.722, 24.255], [4.98, 3.148, 22.435], [6.731, 5.912, 24.197], [4.98, 4.619, 23.826], [1.547, 5.573, 20.176], [8.38, 1.96, 18.58], [10.233, 5.913, 24.202], [3.23, 5.914, 24.2], [3.231, 8.724, 24.253], [8.491, 0.616, 22.243], [1.482, 5.866, 22.243], [10.232, 0.662, 24.2], [9.851, 8.246, 15.349], [8.464, 7.125, 18.586], [8.48, 3.145, 22.44], [6.752, 10.029, 19.51], [6.73, 6.926, 20.679], [10.354, 6.702, 16.852], [1.479, 8.394, 22.442], [1.564, 9.42, 18.521], [3.249, 8.237, 18.891], [3.228, 7.284, 22.727], [6.728, 7.283, 22.728], [1.48, 9.869, 23.828], [3.006, 2.515, 16.706], [3.984, 4.884, 15.517], [9.946, 9.82, 19.834], [4.985, 0.62, 22.242], [10.232, 3.472, 24.25], [8.48, 9.868, 23.827], [6.728, 3.473, 24.251], [1.483, 3.145, 22.438], [1.482, 4.618, 23.827], [6.705, 3.258, 18.123], [3.232, 3.472, 24.252], [6.734, 1.745, 20.717], [5.052, 5.687, 20.131], [6.729, 2.035, 22.727], [10.254, 7.087, 20.522], [1.544, 4.282, 18.533], [8.483, 4.618, 23.827], [5.08, 0.604, 20.128], [6.266, 2.548, 16.331], [10.187, 3.182, 18.87], [10.231, 2.031, 22.726], [4.981, 5.869, 22.241], [3.117, 1.764, 20.464], [10.392, 8.109, 18.678], [6.871, 7.846, 13.425], [0.934, 1.604, 16.054], [8.185, 7.096, 15.434], [3.453, 9.804, 20.143], [5.608, 8.0, 15.806], [5.214, 2.094, 12.178], [9.861, 2.204, 14.14], [3.318, 4.48, 20.323], [4.656, 4.521, 18.168], [1.699, 5.33, 16.117], [9.422, 9.239, 17.012], [5.102, 7.066, 18.568], [4.537, 2.761, 15.029], [5.28, 4.752, 11.926], [3.318, 9.469, 15.12], [3.293, 7.054, 20.589], [7.045, 8.656, 17.706], [9.676, 0.41, 12.625], [8.866, 5.365, 16.484], [1.276, 7.563, 14.786]]}, "run_times": ["melt and quench of 2 cells with the learned potential PET-MAD, 64 runs (165 atoms): 2,070 to 5,464 s each on 4 vCPUs (AMD EPYC, Intel Xeon).", "r²SCAN relaxation, 128 runs (165 atoms): 116 to 907 s each on 16 vCPUs (AMD EPYC, Intel Xeon).", "HSE06 single point, 4 runs (165 atoms): 551 to 879 s each on 16 vCPUs (AMD EPYC, Intel Xeon)."]}